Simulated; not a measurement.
{"step": "H in the O vacancy + H on a nearby anion → the vacancy + H₂, in a cell of charge +2", "site": "a vacancy of O", "place": "0.6 Å into the amorphous Al₂O₃ from interface 1, amorphous InGaZnO₄ under amorphous Al₂O₃", "stack": "amorphous Al₂O₃ on amorphous InGaZnO₄", "series": ["the reactions of one O vacancy (at O134, a vacancy of O) in a stack of amorphous Al₂O₃ on amorphous InGaZnO₄, by the reagent", "the step H in the O vacancy + H on a nearby anion → the vacancy + H₂, in a cell of charge +2, at the O vacancy of amorphous Al₂O₃ in a stack of amorphous Al₂O₃ on amorphous InGaZnO₄, by its depth at interface 1, amorphous InGaZnO₄ under amorphous Al₂O₃", "H in the O vacancy + H on a nearby anion → the vacancy + H₂, in a cell of charge +2, at the vacancy that O134 leaves in a stack of amorphous Al₂O₃ on amorphous InGa₃Zn₂O₈, and in stacks made from the same glass, by the channel's share of In among In and Ga"], "model": "The clean cell has 270 atoms and is 11.0 × 11.0 Å in the plane. It repeats 14 Å of amorphous InGaZnO₄ and 11 Å of amorphous Al₂O₃, with no vacuum. The periodic stack has 14 Å of amorphous InGaZnO₄ and 11 Å of amorphous Al₂O₃, with two abrupt interfaces and no hydrogen. Both glasses were melted and quenched together, with walls to keep their cations from mixing, on the learned potential NEP89, and then annealed on the learned potential PET-MAD, while a restraint kept the layers from polarising along the normal. This one was chosen from 8 that r²SCAN relaxed, by their energies, gaps, built-in fields and odd coordinations. r²SCAN aged it by keeping whichever of 630 local disturbances lowered it, and relaxed its atoms and its period at a fixed area. The disorder of so small a cell leaves a built-in field of about 0.4 V/nm in the amorphous InGaZnO₄, in r²SCAN. It is one model of many possible local structures.", "method": "Plane-wave PAW DFT in our DFT code, with waves that fade out about a cutoff of 510 eV and end at 561, the one k-point (¼, ¼, ¼) and 0.01 eV of Gaussian smearing. A model of springs sketched routes for this step, with its possible partners and the sides from which they meet. A learned potential followed those, and proposed 4 routes. The meta-GGA r²SCAN took a single point at each one's top, and relaxed the ends of the lowest 3, with all atoms free in a fixed lattice. It ran a climbing-image nudged elastic band of five inner images on 1 of them. The screened hybrid HSE06 then relaxed that route's ends and band again. The values in the double range-separated hybrid HISS are single points on HSE06's structures. A charge's periodic images are removed by this study's own solution of Komsa and Pasquarello's model for layered dielectrics. A band edge is the bulk's in the same functional, lined up by the potential in its layer. Every functional's start, top and end were solved with a search for lower electronic states. This is one step at one site of one model, and another mechanism can be lower. The energies have no vibrations, tunnelling or temperature.", "known_errors": "Against 10 measured activation energies of H₂'s reaction with dangling bonds and of the H's loss, with zero-point terms, HSE06 was 0.35 eV off on average (16% of their size). That missed our marks, but beat predicting no change between like cases. The others' mean misses were: HISS 0.36 eV (17%), r²SCAN 0.39 eV (18%). At the Si and Ge of a channel, its barriers counted from H₂ in the gas were on average 0.33 eV too low (21%), and its energies to free an H atom 0.48 eV too high (18%). Some of the measured barriers count from H₂ dissolved in the oxide, which could move that first error by 0.1 eV (6%) either way. Those are all in Si, SiGe, SiC or SiO₂, and no other material's, passivant's or step's energy was checked. In 162 cases drawn at random, a wider search from another seed found a top over 0.1 eV lower in r²SCAN for 11, by up to 1.05 eV (65% of its barrier). In 124 cases, VASP's r²SCAN barrier on the same structures differed by 0.01 eV on average (0.9%).", "conventions": "The reaction energy is the end's less the start's. Each is this route's own local minimum, with the reactants or the products side by side, and their lowest form can lie well under it. Atoms keep their numbers in the clean stack, but for added ones and the site's own H, which follow those, and z runs across the layers. Each near atom is given in one periodic image, so a bond may cross the cell's edge. An IAO charge is an atom's charge in our DFT code's intrinsic atomic orbitals. This thin cell's gap is wider than the bulk's, so it can hold a carrier on atoms that it would leave in a thick layer.", "bonds_in_HSE06": {"broken": ["O82–H272", "O105–Al153", "Al156–O210", "Al171–H271", "Al179–H271"], "formed": ["In40–O105", "Zn47–O268", "O82–Al153", "H271–H272"]}, "barrier_eV": {"HSE06": 1.43, "HISS": 1.45, "r²SCAN": 1.33}, "reverse_barrier_eV": {"HSE06": 0.66, "HISS": 0.78, "r²SCAN": 0.64}, "reaction_energy_eV": {"HSE06": 0.77, "HISS": 0.67, "r²SCAN": 0.69}, "agreement_of_the_functionals": {"spread_of_the_barrier": "0.12 eV, or 8% of HSE06's barrier", "all_give_the_reaction_energy_one_sign": true}, "paths": {"HSE06": {"distance_along_it_angstrom": [0.0, 0.86, 1.68, 2.49, 3.26, 4.29, 5.2], "uncorrected_energy_eV": [0.0, 0.26, 0.55, 0.81, 1.35, 0.81, 0.71], "lengths_angstrom": {"In40–O105": [3.64, 3.46, 3.04, 2.43, 2.33, 2.38, 2.39], "Zn47–O268": [2.61, 2.57, 2.56, 2.51, 2.38, 2.28, 2.26], "O82–Al153": [2.6, 2.41, 2.21, 1.99, 1.96, 2.0, 1.99], "O82–H272": [0.97, 0.99, 0.99, 0.97, 1.29, 2.16, 2.96], "O105–Al153": [1.93, 2.3, 2.92, 3.22, 3.26, 3.26, 3.31], "Al149–H271": [3.59, 3.58, 3.52, 3.37, 3.0, 2.94, 2.74], "Al156–O210": [2.1, 2.12, 2.12, 2.1, 2.17, 2.34, 2.42], "Al171–H271": [1.86, 1.85, 1.81, 1.77, 1.94, 2.41, 2.45], "Al179–H271": [1.8, 1.81, 1.85, 2.18, 2.66, 2.4, 2.53], "H271–H272": [2.47, 2.4, 2.29, 1.82, 0.97, 0.75, 0.75]}}, "r²SCAN": {"distance_along_it_angstrom": [0.0, 0.74, 1.63, 2.42, 3.27, 4.26, 5.18], "uncorrected_energy_eV": [0.0, 0.16, 0.51, 0.76, 1.26, 0.74, 0.64], "lengths_angstrom": {"In40–O105": [3.62, 3.51, 3.11, 2.47, 2.33, 2.4, 2.4], "Zn47–O268": [2.61, 2.59, 2.56, 2.53, 2.4, 2.3, 2.27], "O82–Al153": [2.6, 2.44, 2.28, 2.03, 1.97, 1.99, 1.99], "O82–H272": [0.97, 0.99, 1.0, 0.97, 1.28, 2.15, 2.95], "O105–Al153": [1.92, 2.11, 2.82, 3.17, 3.22, 3.21, 3.25], "Al149–H271": [3.6, 3.59, 3.55, 3.42, 3.03, 2.98, 2.76], "Al156–O210": [2.12, 2.14, 2.14, 2.14, 2.19, 2.34, 2.44], "Al171–H271": [1.87, 1.86, 1.83, 1.8, 1.94, 2.37, 2.44], "Al179–H271": [1.8, 1.81, 1.83, 2.05, 2.64, 2.41, 2.54], "H271–H272": [2.47, 2.4, 2.32, 1.93, 0.98, 0.75, 0.75]}}}, "hydrogen's_vibrations_in_r²SCAN": {"moving_atoms_with_all_others_held": ["H271", "H272"], "harmonic_modes_per_cm": {"start": [792, 841, 987, 1001, 1433, 3419], "top": ["793i", 696, 844, 1315, 1650, 1728], "end": [335, 381, 490, 500, 582, 4276]}, "zero_point_energy_to_add_eV": {"barrier": {"H": -0.139, "D": -0.098}, "reverse_barrier": {"H": -0.021, "D": -0.015}, "reaction_energy": {"H": -0.118, "D": -0.084}}}, "rates": {"about": "Estimates as (kT/h) exp(−barrier/kT), with any zero-point term above, and with no entropy or tunnelling. They are for atoms that already lie as at that end, so the supply of a reactant isn't in them. A barrier under 0.15 eV has none, nor has a path with no top between its ends, or an end that is held or that lies over a dip. The isotope ratio is from the harmonic partition functions of the modes above. An error of 0.1 eV is a factor of 18 at 125 °C, and of 6 at 400 °C.", "forward at 125 °C": {"log10_per_second": {"HSE06": -3.4, "HISS": -3.7, "r²SCAN": -2.2}, "spread_in_decades": 1.5, "rate_over_that_with_D_for_every_moving_H": 3.5}, "forward at 400 °C": {"log10_per_second": {"HSE06": 3.5, "HISS": 3.3, "r²SCAN": 4.2}, "spread_in_decades": 0.9, "rate_over_that_with_D_for_every_moving_H": 2.3}, "reverse at 125 °C": {"log10_per_second": {"HSE06": 4.8, "HISS": 3.3, "r²SCAN": 5.1}, "spread_in_decades": 1.8, "rate_over_that_with_D_for_every_moving_H": 2.1}, "reverse at 400 °C": {"log10_per_second": {"HSE06": 8.4, "HISS": 7.5, "r²SCAN": 8.5}, "spread_in_decades": 1.0, "rate_over_that_with_D_for_every_moving_H": 2.0}}, "electrons_in_HSE06": {"gap of amorphous InGaZnO₄, eV": 2.62, "start": {"iao_charges": {"H271": -0.28, "H272": 0.38, "Al149": 1.31, "Al171": 1.19, "Al179": 1.19, "O82": -0.74}, "localised orbitals over the valence edge of amorphous InGaZnO₄": [{"eV": -0.28, "spin": "both", "filling": 1.0, "largest_shares": {"H271": 0.28, "O229": 0.11, "O73": 0.06, "O106": 0.06}}]}, "top": {"iao_charges": {"H271": -0.2, "H272": 0.23, "Al149": 1.28, "Al171": 1.23, "Al179": 1.27, "O82": -0.83}}, "end": {"iao_charges": {"H271": 0.0, "H272": 0.08, "Al149": 1.27, "Al171": 1.28, "Al179": 1.27, "O82": -0.88}}}, "ends_in_HSE06": {"start": [{"atom": "H271", "bonds_angstrom": {"Al179": 1.798, "Al171": 1.859}, "bond_angles_degrees": [138.6]}, {"atom": "H272", "bonds_angstrom": {"O82": 0.969}}, {"atom": "Al149", "bonds_angstrom": {"O204": 1.711, "O105": 1.726, "O130": 1.739, "O246": 1.776}, "bond_angles_degrees": [100.1, 106.7, 108.4, 108.5, 113.8, 118.9]}, {"atom": "Al171", "bonds_angstrom": {"O229": 1.832, "H271": 1.859, "O210": 1.868, "O228": 1.871, "O205": 1.878, "O82": 1.898}}, {"atom": "Al179", "bonds_angstrom": {"O112": 1.765, "H271": 1.798, "O62": 1.821, "O106": 1.854, "O216": 1.859}}, {"atom": "O82", "bonds_angstrom": {"H272": 0.969, "Al171": 1.898, "Al172": 1.917, "Al176": 2.152}, "bond_angles_degrees": [96.0, 98.1, 103.2, 110.8, 110.9, 132.2]}], "end": [{"atom": "H271", "bonds_angstrom": {"H272": 0.75}}, {"atom": "H272", "bonds_angstrom": {"H271": 0.75}}, {"atom": "Al149", "bonds_angstrom": {"O204": 1.692, "O105": 1.706, "O130": 1.741, "O246": 1.784}, "bond_angles_degrees": [93.6, 97.7, 99.3, 112.4, 113.1, 134.1]}, {"atom": "Al171", "bonds_angstrom": {"O229": 1.775, "O228": 1.795, "O210": 1.799, "O82": 1.952, "O205": 1.979}}, {"atom": "Al179", "bonds_angstrom": {"O112": 1.731, "O216": 1.767, "O62": 1.773, "O106": 1.804}, "bond_angles_degrees": [91.2, 99.4, 103.8, 111.6, 119.5, 130.9]}, {"atom": "O82", "bonds_angstrom": {"Al172": 1.87, "Al171": 1.952, "Al153": 1.989, "Al176": 2.118}, "bond_angles_degrees": [85.7, 90.9, 91.3, 92.1, 99.8, 175.6]}]}, "near_atoms_in_HSE06_angstrom": {"start": {"H272": [0.65, 0.36, 0.31], "H271": [-1.52, -0.58, -0.41], "O82": [0.65, -0.24, 1.07], "Al171": [-1.08, -0.97, 1.35], "O229": [-0.29, -2.53, 0.8], "Al172": [1.57, -1.87, 0.66], "O204": [1.41, -1.79, -1.16], "O210": [-1.87, 0.67, 1.76], "O105": [1.61, 0.94, -0.89], "Al149": [1.67, -0.35, -2.04], "O113": [-0.47, 2.77, 0.2], "Al169": [1.09, 2.61, -0.6], "Al153": [2.94, 0.85, 0.5], "O228": [-0.57, -0.98, 3.15], "O62": [-3.21, 1.23, -0.45], "O240": [3.27, -0.89, 0.4], "Al176": [1.43, -0.04, 3.06], "O205": [-2.76, -1.65, 1.84], "Al179": [-2.99, -0.3, -1.4], "O221": [1.72, -1.83, 2.62], "In25": [-1.49, -3.36, -0.73], "O130": [0.48, -0.05, -3.27], "O106": [-2.96, -2.15, -1.58], "O202": [2.8, 0.89, 2.29], "O112": [-2.45, 0.19, -3.01], "Al154": [-3.5, -0.11, 2.22], "Al156": [-1.3, 0.63, 3.78], "Ga8": [1.26, -3.2, -2.31], "O246": [3.16, -0.18, -3.0], "In40": [1.68, 1.06, -4.53], "O268": [3.63, 2.99, -1.95], "Zn47": [4.75, 0.64, -2.17], "O216": [-4.84, -0.48, -1.52], "Ga11": [-4.8, -2.3, -1.76]}, "top, those over 0.1 Å from the start": {"H272": [0.0, 0.0, 0.0], "H271": [-0.87, -0.17, -0.39], "O82": [1.01, -0.05, 0.8], "Al171": [-0.97, -0.88, 1.42], "O229": [-0.24, -2.38, 0.79], "Al172": [1.65, -1.81, 0.62], "O210": [-1.79, 0.74, 1.73], "O105": [1.1, 1.23, -2.04], "Al149": [1.52, -0.43, -2.18], "O113": [-0.49, 2.79, 0.0], "Al169": [0.97, 2.52, -0.94], "Al153": [2.8, 0.72, 0.7], "O228": [-0.44, -0.9, 3.14], "Al176": [1.47, -0.03, 3.18], "O205": [-2.65, -1.57, 1.83], "Al179": [-3.23, -0.18, -1.61], "O130": [0.55, -0.66, -3.61], "O106": [-2.91, -1.94, -1.47], "O202": [2.87, 0.88, 2.45], "O112": [-2.48, 0.26, -3.11], "In40": [1.57, 1.11, -4.32], "Zn47": [4.57, 0.73, -2.13], "O216": [-4.98, -0.47, -1.64]}, "end, those over 0.1 Å from the start": {"H272": [-0.84, 0.18, -1.26], "H271": [-0.94, -0.51, -0.96], "O82": [0.98, -0.1, 1.05], "Al171": [-0.79, -0.81, 1.46], "O229": [-0.26, -2.3, 0.66], "Al172": [1.64, -1.8, 0.63], "O210": [-1.76, 0.7, 1.55], "O105": [1.05, 1.24, -2.02], "Al149": [1.51, -0.39, -2.2], "O113": [-0.54, 2.82, -0.02], "Al169": [0.95, 2.53, -0.92], "Al153": [2.77, 0.72, 0.76], "O228": [-0.45, -0.91, 3.22], "O62": [-3.26, 1.18, -0.53], "O205": [-2.57, -1.6, 1.83], "Al179": [-3.33, -0.15, -1.69], "O221": [1.77, -1.84, 2.72], "O130": [0.52, -0.62, -3.62], "O106": [-2.97, -1.91, -1.5], "O202": [2.92, 0.89, 2.5], "O112": [-2.55, 0.26, -3.18], "Al154": [-3.37, -0.09, 2.14], "Al156": [-1.24, 0.67, 3.91], "In40": [1.57, 1.12, -4.35], "O268": [3.68, 2.89, -1.95], "Zn47": [4.51, 0.8, -2.11], "O216": [-5.07, -0.46, -1.67]}}, "run_times": ["r²SCAN relaxation in our DFT code (270 atoms): 71 s on 16 vCPUs (AMD EPYC).", "r²SCAN single point with a search for lower states in our DFT code, 4 runs (270 to 271 atoms): 131 to 148 s each on 16 vCPUs (AMD EPYC).", "sketches of the reaction's routes from a model of springs: 3 s on 2 vCPUs (AMD EPYC).", "searches for saddles and their ends with a learned potential, and not DFT (271 atoms): 68 s on one shared H100.", "r²SCAN single point in our DFT code, 4 runs (271 atoms): 41 to 48 s each on 16 vCPUs (AMD EPYC).", "r²SCAN relaxation of a reaction's end in our DFT code, 6 runs (271 atoms): 78 to 138 s each on 16 vCPUs (AMD EPYC).", "r²SCAN elastic band in our DFT code (271 atoms): 1,120 s on 16 vCPUs (AMD EPYC).", "HSE06 relaxation in our DFT code (270 atoms): 19 s on one H200.", "HSE06 single point with a search for lower states in our DFT code, 2 runs (270 to 271 atoms): 35 to 36 s each on one H200.", "HSE06 relaxation of a reaction's end in our DFT code, 2 runs (271 atoms): 315 to 365 s each on 16 vCPUs (AMD EPYC).", "HSE06 elastic band in our DFT code (271 atoms): 2,609 s on 32 vCPUs (AMD EPYC).", "HSE06 single point with a search for lower states in our DFT code, 2 runs (271 atoms): 39 to 40 s each on one H100.", "HISS single point with a search for lower states in our DFT code, 3 runs (271 atoms): 54 to 71 s each on one H200.", "HISS single point with a search for lower states in our DFT code (270 atoms): 63 s on one H100.", "r²SCAN displacements of hydrogen in our DFT code, 3 runs (271 atoms): 249 to 302 s each on 16 vCPUs (AMD EPYC)."]}